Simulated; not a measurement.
{"formula": "C16H14Br2CuN2O4", "space_group": "C2/c", "property": "band gap", "method": {"name": "HSE06, without phonons or spin–orbit coupling", "program": "dft", "known_error": "In our tests on nine magnetic oxides of copper, HSE06's gap was always wider than the measured one, by 1.4 eV on average."}, "notes": ["Excitations within a partly filled d shell can absorb light far below this gap.", "Coordinates of k are in the reciprocal axes of the conventional cell.", "The remaining notes are on the crystal's structure and ground state.", "r²SCAN+rVV10 can choose the wrong magnetic order, or give one to a crystal that really has none."], "caution": "The crystal's structure or ground state is in some doubt; see the notes after the results.", "structure": {"cell": {"a": 22.742, "b": 3.739, "c": 20.885, "beta": 115.86}, "sites": [["N", "8f", 0.0515, 0.0575, 0.4458], ["H", "8f", 0.0032, 0.1882, 0.6904], ["H", "8f", 0.0516, 0.2119, 0.2158], ["H", "8f", 0.057, 0.0833, 0.6514], ["H", "8f", 0.1377, 0.142, 0.4411], ["H", "8f", 0.1531, 0.4517, 0.6837], ["H", "8f", 0.2419, 0.0439, 0.5324], ["H", "8f", 0.2274, 0.0077, 0.7742], ["Cu", "4a", 0, 0, 0], ["C", "8f", 0.0246, 0.0284, 0.1723], ["C", "8f", 0.1144, 0.0358, 0.4728], ["C", "8f", 0.128, 0.2837, 0.0837], ["C", "8f", 0.1546, 0.1149, 0.0409], ["C", "8f", 0.1727, 0.4192, 0.1506], ["C", "8f", 0.2226, 0.0883, 0.0654], ["C", "8f", 0.2394, 0.3876, 0.1742], ["C", "8f", 0.264, 0.2191, 0.1313], ["O", "8f", 0.0259, 0.2366, 0.3805], ["O", "8f", 0.0656, 0.3197, 0.0638], ["Br", "8f", 0.1444, 0.3518, 0.8343]], "relaxed_in": "r²SCAN+rVV10", "starting_structure": "a measured one from the Crystallography Open Database"}, "values": {"band_gap_eV": 2.59, "gap_type": "direct", "valence_top_at": "Γ", "conduction_bottom_at": "Γ", "least_direct_gap_eV": 2.59, "sizes_of_the_largest_moments_within_atomic_spheres_μB": {"Cu": 0.71}}, "ground_state": {"method": "r²SCAN+rVV10", "program": "dft", "energy_above_hull_meV_per_atom": 392, "band_gap_eV": 1.26, "magnetic_order": "ferromagnetic", "kind_of_order_is_decided_in_this_method": false}, "notes_on_the_results": {"notes": ["Both edges belong to the minority spin.", "The valence bands are as high at the zone-boundary point k = (1, 0, 0), to within 0.01 eV.", "The remaining notes are on the crystal's structure and ground state.", "The crystal's relaxation moved far from the starting structure.", "Its volume ends 7% smaller and its cell's a ends 8% shorter than in the measured structure from which it began. The calculation leaves out thermal and zero-point expansion.", "The magnetic order is undecided, since the lowest states are too close to rank with confidence."]}, "run_times": {"this_property": ["HSE06 single point with band energies (78 atoms, 12 k-points, bands at 3 k-points, spin-polarised): 80 s on 32 vCPUs (Intel Xeon)."]}}